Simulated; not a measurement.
{"fragment": "AlH(CH3)", "formula": "AlCH4", "face": "η₂-CuAl(001)", "about": "Part of a network of reactions for the thermal atomic layer deposition of CuAl on itself. The slab was cut from the crystal at rev-vdW-DF2's lattice (a = 12.064, b = 4.085, c = 6.914 Å), and is 11.3 Å thick, with its lowest 70% of atoms held and Al and Cu outermost. That cell is monoclinic, with β = 124.9°. In rev-vdW-DF2 it had the lowest surface energy of 43 endings of 6 low-index faces that aren't polar, each in its smallest cell, at chemical potentials midway between those of the film's equilibria with its two neighbouring solids. In rev-vdW-DF2's tests of this slab with Cl, CO and an adatom, a finer k-mesh than the energies' moved an energy of adsorption by up to 0.02 eV (1.6%), a wider cell (where the site was the same) by 0.01 eV (1.1%), and more held layers by 0.05 eV (3.6%), where the percentages are of those energies' mean size. The film is taken to be this form of the crystal, though it may grow in another, or be amorphous.", "method": "Plane-wave PAW DFT. rev-vdW-DF2 made the structures and vibrations, from starts that learned potentials proposed, and r²SCAN+rVV10, optB88-vdW and RPBE are single points on those structures. optB88-vdW is close kin to rev-vdW-DF2, so their agreement shows little, and RPBE has no dispersion, so it binds large fragments too weakly. A star marks what is adsorbed. Each fragment is alone in its cell on a clean face, where a film that grows is crowded and rough. Energies are electronic, with no zero-point energy unless they say so. The slab is Al60Cu55, with its lowest 80 atoms held, in a cell of 1.23 nm² by 30 Å, with a dipole correction. Its k-mesh is 2×2 shifted for structures and 3×3 shifted for energies, which are extrapolated from a Gaussian smearing of 0.2 eV. Each energy had a search for lower electronic states. rev-vdW-DF2's also tested for a magnet, and the other methods have spin only where it found one. Free molecules and solids were relaxed in rev-vdW-DF2 too, in cells and meshes of their own, and each method has one cutoff for them and the slab. Atoms count as bonded within 1.22 times the sum of their covalent radii plus 0.1 Å, and hollows of different stacking aren't told apart. Wavenumbers are with the slab held still, so by the reduced mass the stretch of a bond to one of its atoms is too low, by up to about half where that atom is much the lighter.", "search": "The learned potential PET-MAD relaxed 40 starts, which were made by docking it at random sites. It then tried 16 changes to the lowest. Another learned potential relaxed 96 more starts. DFT relaxed 5 of the proposed structures.", "known_errors": ["Against 9 binding energies of H, O and small molecules on Ru, Rh and Ir, derived from measurements, the mean absolute error was 0.33 eV (29% of the mean size) in rev-vdW-DF2, 0.49 (43%) in r²SCAN+rVV10, 0.33 (29%) in optB88-vdW and 0.29 (25%) in RPBE. In rev-vdW-DF2, all of them were too strong. RPBE's error is mostly that of NH₃ and two alkanes, which it binds too weakly or not at all. In rev-vdW-DF2, 7 differences between them of over 0.2 eV (0.61 on average) were 25% off, and 100% had the right sign. So rev-vdW-DF2 missed our pass mark (0.2 eV and 25%, with differences under 50% off and 85% right in sign). Trends between faces are barely tested. No measured case had a halogen, a precursor or a large ligand, or was on Mo or a compound.", "In all 26 whole reactions that were checked against tabulated enthalpies (of metal halides, carbonyls and RuO₄), all four methods put the way from the gaseous precursor to the film too far uphill, by a mean 1.6 to 1.9 eV a molecule (47% to 57% of the mean size). Their spread doesn't show this error, and how it's shared among the steps is unknown.", "A random 75 early fragments were searched again, about three times as hard and from another seed. In rev-vdW-DF2 that found a state over 0.1 eV lower (3% of a mean formation energy) in 6 of them, by at most 0.8 eV. The larger ones among them had had about 50 to 65 starts on PET-MAD, where later ones have 112."], "formation_energy_eV": {"reaction": "Al(solid) + CH4(g) → AlH(CH3)*", "rev-vdW-DF2": -0.26, "r²SCAN+rVV10": -0.19, "optB88-vdW": -0.44, "RPBE": 0.08, "range": "0.52 eV, 214% of their mean size (0.25 eV without RPBE)", "signs": "differ, but only by RPBE's"}, "in_rev-vdW-DF2": {"bonded": "Al to 3 Al and 1 Cu; H to 1 Al", "bonds_to_the_slab_Å": {"Al1–Cu(s)": [2.62], "Al1–Al(s)": [2.67, 2.68, 3.02], "H6–Al(s)": [1.72]}, "own_bonds_Å": {"Al1–C2": 1.98, "C2–H3": 1.1, "C2–H4": 1.1, "C2–H5": 1.1, "Al1–H6": 1.75}, "bader_charge_e": 0.09, "bader_charges_e": {"Al1": 1.61, "C2": -0.69, "H3": 0.0, "H4": 0.0, "H5": 0.0, "H6": -0.83}, "work_function_eV": {"clean": 4.09, "with_it": 4.25}, "d_band_centre_of_the_bonded_atoms_when_clean_eV": -3.45, "largest_move_of_a_slab_atom_Å": 0.33, "wavenumbers_cm-1": "69 74 78 139 154 209 477 602 630 638 1030 1154 1398 1398 1523 2936 3017 3018", "poses_and_their_eV_above_it_on_the_structures_mesh": [["Al to 3 Al and 1 Cu; H to 1 Al", 0.0], ["Al to 3 Al and 2 Cu; H to 1 Al", 0.08], ["Al to 3 Al and 2 Cu; H to 1 Al", 0.18], ["Al to 2 Al and 1 Cu; H to 1 Al", 0.46]], "structure_Å": "Al1 0.00 0.00 1.74; C2 -0.16 -0.28 3.69; H3 0.83 -0.36 4.16; H4 -0.70 0.55 4.16; H5 -0.71 -1.21 3.89; H6 0.89 1.50 1.63; Al(s) 1.29 2.18 0.10; Cu(s) -0.98 -1.67 -0.03; Al(s) 1.55 -1.49 0.15; Al(s) -2.06 0.64 0.15"}, "run_times": ["a search for a fragment's poses with the learned potential PET-MAD (121 atoms): 266 s on 16 vCPUs (Intel Xeon).", "relaxations with a learned potential, and not DFT (121 atoms): 20 s on one shared H100.", "rev-vdW-DF2 relaxation of a slab, 6 runs (115 to 121 atoms): 109 to 396 s each on 16 vCPUs (AMD EPYC, Intel Xeon).", "rev-vdW-DF2 single point on a slab, with a search for lower electronic states, 4 runs (115 to 121 atoms): 36 to 521 s each on 16 vCPUs (AMD EPYC).", "r²SCAN+rVV10 single point on a slab, with a search for lower electronic states, 2 runs (115 to 121 atoms): 228 to 586 s each on 16 vCPUs (AMD EPYC, Intel Xeon).", "optB88-vdW single point on a slab, with a search for lower electronic states, 2 runs (115 to 121 atoms): 112 to 135 s each on 16 vCPUs (AMD EPYC, Intel Xeon).", "RPBE single point on a slab, with a search for lower electronic states, 2 runs (115 to 121 atoms): 85 to 138 s each on 16 vCPUs (AMD EPYC, Intel Xeon).", "rev-vdW-DF2 force constants of an adsorbate by finite differences in the DFT code (121 atoms): 906 s on 16 vCPUs (AMD EPYC)."]}